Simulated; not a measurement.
{"formula": "MgZnTe2", "space_group": "Pna2_1", "property": "electric field gradients and quadrupole couplings", "method": {"name": "r²SCAN+rVV10", "program": "dft", "known_error": "In our tests on 74 crystals, 83 quadrupole couplings of various elements lay typically 10% from the measured ones, and within 25% four times in five, though small ones can be far off."}, "notes": ["The gradients are for atoms at rest. Vzz is the tensor's principal value of largest size. A coupling is the size of eQVzz/h, for the isotope's tabulated quadrupole moment Q (Stone, IAEA, INDC(NDS)-0833, 2021). A site's number counts its element's sites in the structure's order.", "Spin–orbit coupling is left out, which can move the gradients at and beside Te. In our tests it moved some heavy elements' by next to nothing, and Bi's in Bi₂Se₃ by over half.", "The remaining notes are on the crystal's structure and ground state.", "The gap in r²SCAN+rVV10 is typically 20 to 30% too narrow, by our tests.", "With spin–orbit coupling a gap in r²SCAN+rVV10 is usually too narrow, so it needn't be nearer the real one than the gap without."], "caution": "Some of these results are doubtful; see the notes after them.", "values": {"sites": {"Mg": {"Vzz_1e21_V_per_m2": 0.079, "asymmetry": 0.98, "isotope": "25Mg", "quadrupole_coupling_size_MHz": 0.38, "highest_NQR_line_MHz": 0.101}, "Zn": {"Vzz_1e21_V_per_m2": 0.1, "asymmetry": 0.58, "Vzz_axis": "at 49° to its shortest bond (to Te)", "isotope": "67Zn", "quadrupole_coupling_size_MHz": 0.294, "highest_NQR_line_MHz": 0.083}, "Te1": {"Vzz_1e21_V_per_m2": -11.0, "asymmetry": 0.99}, "Te2": {"Vzz_1e21_V_per_m2": -9.9, "asymmetry": 0.95}}}, "structure": {"cell": {"a": 7.643, "b": 8.867, "c": 7.255}, "sites": [["Mg", "4a", 0.0863, 0.1233, 0], ["Zn", "4a", 0.0795, 0.6258, 0.0014], ["Te", "4a", 0.0734, 0.6169, 0.3659], ["Te", "4a", 0.0925, 0.1337, 0.3842]], "relaxed_in": "r²SCAN+rVV10", "starting_structure": "a calculated one from the Alexandria database"}, "ground_state": {"method": "r²SCAN+rVV10", "program": "dft", "energy_above_hull_meV_per_atom": 17, "magnetic_order": "none"}, "notes_on_the_results": {"notes": ["Where the asymmetry is near 1, Vzz's sign and axis say little."]}, "run_times": {"this_property": ["r²SCAN+rVV10 single point with electric field gradients (16 atoms, 96 k-points): 24 s on 16 vCPUs (AMD EPYC)."]}}